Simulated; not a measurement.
{"formula": "Au3TiTe4", "space_group": "P-43m", "property": "orbital make-up of the electronic states", "method": {"name": "r²SCAN+rVV10, with Löwdin's projections of the states", "program": "our DFT code", "known_error": "In our tests on 61 crystals, our DFT code and VASP agreed within 0.05 eV on a centre and 1 point on a share nine times in ten, but another choice of orbitals often changes a share by 10 to 60% of itself, and typically moves a centre by 0.1 eV, or by 0.3 for an early metal's d and 0.7 for a metal's p."}, "notes": ["Our DFT code projects the states on free atoms' orbitals, made orthogonal by Löwdin's method, and our own script averages over energy, so counts and shares are approximate.", "A shell's centre is the mean energy of the middle 80% of its filled states, over all its element's atoms, and its marks are the means around their 10% and 90% points. Its count includes its share of the bonds, so a formally empty shell has one too.", "Energies are from the Fermi level, and states are counted down to −12 eV, or −17 for Ti 3d, Te 5s and Te 5p. A shell may have gaps between its marks, so its centre is a mean and needn't be a level. Weight in a distant band can pull a mark far out, and the centre too.", "Densities of states are of both spins, and are converged to about 5%, except beside narrow peaks and in dips. Those at the Fermi level are averaged over about 0.1 eV, so beside a steep edge they take in its tail.", "The rest of the states lies in shells that aren't named, such as most elements' outer s, or in no orbital, as between the atoms. Most metals' empty p shells aren't projected on, so their neighbours' counts and shares take in part of that weight.", "These states are calculated without spin–orbit coupling, which would split Au 5d and Te 5p."], "structure": {"cell": {"a": 6.136}, "sites": [["Au", "3c", 0, 0.5, 0.5], ["Ti", "1b", 0.5, 0.5, 0.5], ["Te", "4e", 0.241, 0.241, 0.241]], "relaxed_in": "r²SCAN+rVV10", "starting_structure": "a calculated one from the Alexandria database"}, "values": {"filled_shells": {"Au 5d": {"electrons_per_atom": 9.7, "centre_eV": -4.42, "lower_mark_eV": -5.4, "upper_mark_eV": -2.2}, "Ti 3d": {"electrons_per_atom": 2.9, "centre_eV": -1.62, "lower_mark_eV": -5.5, "upper_mark_eV": -0.2}, "Te 5s": {"electrons_per_atom": 1.9, "centre_eV": -11.32, "lower_mark_eV": -12.0, "upper_mark_eV": -6.0}, "Te 5p": {"electrons_per_atom": 4.4, "centre_eV": -2.92, "lower_mark_eV": -5.5, "upper_mark_eV": -0.5}}, "states_at_the_fermi_level_per_eV_per_atom": 0.6, "mean_states_per_eV_per_atom_in_ranges_from_the_fermi_level": {"−1.5 to 0 eV": 0.74, "−0.3 to 0 eV": 0.95, "0 to 0.3 eV": 0.38, "0 to 1.5 eV": 0.16}, "shares_at_the_fermi_level_percent": {"Te 5p": 53, "Ti 3d": 22, "Au 5d": 19, "the rest": 5}, "states_at_the_fermi_level_per_eV_per_atom_of_its_element": {"Au 5d": 0.31, "Ti 3d": 1.06, "Te 5s": 0.004, "Te 5p": 0.64}}, "ground_state": {"method": "r²SCAN+rVV10", "program": "our DFT code", "energy_above_hull_meV_per_atom": 60, "magnetic_order": "none"}, "notes_on_the_results": {"notes": ["Within 1.5 eV of the Fermi level the density of states, per eV and atom and averaged over about 0.1 eV, is highest (1.38) at the upper end of that range. Unaveraged, it is under 0.002, as in a gap or a very light band, from about +0.39 to +1.39 eV."]}, "run_times": {"this_property": ["Our DFT code, r²SCAN+rVV10 single point with density of states (8 atoms, 6×6×6 k-mesh, 11×11×11 k-mesh for the density of states): 52 s on 4 vCPUs (AMD EPYC)."]}}